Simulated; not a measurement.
{"formula": "La2PdGa7", "space_group": "P4mm", "property": "electric field gradients and quadrupole couplings", "method": {"name": "r²SCAN", "program": "our DFT code", "known_error": "In our tests on 74 crystals, 83 quadrupole couplings of various elements lay typically 10% from the measured ones, and within 25% four times in five, though small ones can be far off."}, "notes": ["The gradients are for atoms at rest. Vzz is the tensor's principal value of largest size. A coupling is the size of eQVzz/h, for the isotope's tabulated quadrupole moment Q (Stone, IAEA, INDC(NDS)-0833, 2021). A site's number counts its element's sites in the structure's order.", "The gradient at Pd is what is left of large parts that cancel. In our repeats of gradients over 0.3 × 10²¹ V/m² that passed our other checks, our DFT code's and VASP's sizes differed by over a quarter at 3 of 36 sites of Pd and 12 of 55 of Pt."], "caution": "Some of these results are doubtful; see the notes after them.", "values": {"sites": {"La1": {"Vzz_1e21_V_per_m2": 2.86, "asymmetry": 0.0, "isotope": "139La", "quadrupole_coupling_size_MHz": 14.3, "highest_NQR_line_MHz": 3.05}, "La2": {"Vzz_1e21_V_per_m2": 7.58, "asymmetry": 0.0, "isotope": "139La", "quadrupole_coupling_size_MHz": 37.8, "highest_NQR_line_MHz": 8.09}, "Pd": {"Vzz_1e21_V_per_m2": -1.21, "asymmetry": 0.0, "isotope": "105Pd", "quadrupole_coupling_size_MHz": 19.3, "highest_NQR_line_MHz": 5.8}, "Ga1": {"Vzz_1e21_V_per_m2": -2.62, "asymmetry": 0.0, "Vzz_axis": "along c (towards a neighbouring Pd)", "isotope": "69Ga", "quadrupole_coupling_size_MHz": 10.8, "highest_NQR_line_MHz": 5.41}, "Ga2": {"Vzz_1e21_V_per_m2": 1.24, "asymmetry": 0.0, "Vzz_axis": "along c (towards a neighbouring Ga)", "isotope": "69Ga", "quadrupole_coupling_size_MHz": 5.11, "highest_NQR_line_MHz": 2.56}, "Ga3": {"Vzz_1e21_V_per_m2": -0.2, "asymmetry": 0.0, "Vzz_axis": "along c (towards a neighbouring Ga)", "isotope": "69Ga", "quadrupole_coupling_size_MHz": 0.824, "highest_NQR_line_MHz": 0.412}, "Ga4": {"Vzz_1e21_V_per_m2": 7.69, "asymmetry": 0.21, "Vzz_axis": "at right angles to c", "isotope": "69Ga", "quadrupole_coupling_size_MHz": 31.8, "highest_NQR_line_MHz": 16.0}, "Ga5": {"Vzz_1e21_V_per_m2": -6.49, "asymmetry": 0.25, "Vzz_axis": "along c", "isotope": "69Ga", "quadrupole_coupling_size_MHz": 26.8, "highest_NQR_line_MHz": 13.6}}}, "structure": {"cell": {"a": 4.384, "c": 10.483}, "sites": [["La", "1a", 0, 0, 0], ["La", "1b", 0.5, 0.5, 0.4941], ["Pd", "1a", 0, 0, 0.3579], ["Ga", "1a", 0, 0, 0.5933], ["Ga", "1b", 0.5, 0.5, 0.1039], ["Ga", "1b", 0.5, 0.5, 0.8674], ["Ga", "2c", 0.5, 0, 0.2438], ["Ga", "2c", 0.5, 0, 0.7372]], "relaxed_in": "r²SCAN", "starting_structure": "a guess, made by putting other elements into another crystal's structure, and relaxing or resizing it with learned potentials"}, "ground_state": {"method": "r²SCAN", "program": "our DFT code", "energy_above_hull_meV_per_atom": 0, "magnetic_order": "none"}, "notes_on_the_results": {"notes": ["By Löwdin's projections, Ga1's p orbital along the axis of Vzz holds 0.77 electrons, and the two across it 0.72 each on average; Ga4's p orbital along the axis of Vzz holds 0.60 electrons, and the two across it 0.77 each on average; Ga5's p orbital along the axis of Vzz holds 0.78 electrons, and the two across it 0.63 each on average. These counts move charge from anions to cations, so they compare only between sites with like neighbours, and to about 0.03 electron. In our tests an imbalance of under 0.2 electron followed the gradient poorly.", "At La1, La2 and Pd, a coarser mesh of k-points may change the gradient by up to a quarter, or by 0.04 × 10²¹ V/m² where it is small."]}, "run_times": {"this_property": ["Our DFT code, r²SCAN single point with electric field gradients, 2 runs (10 atoms): 17 s (968 k-points) and 25 s (1,960 k-points) on 16 vCPUs (AMD EPYC).", "Our DFT code, r²SCAN single point (10 atoms, 432 k-points): 36 s on 4 vCPUs (AMD EPYC).", "Together these used 14 vCPU-minutes."]}}